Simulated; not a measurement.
{"formula": "C20H30Cl2O2P2Pt", "space_group": "P-1", "property": "refractive index and optical absorption", "method": {"name": "r²SCAN+rVV10 by independent particles, moved to HSE06's gap, without excitons, local fields, phonons or spin–orbit coupling", "program": "dft", "known_error": "In our tests on three crystals of molecules or rare-gas atoms the refractive index was 6 to 9% too high, partly because their relaxed cells are denser than the measured ones."}, "notes": ["If p, d or f levels of Pt form a band edge, spin–orbit coupling mixes them, which can brighten a weak or forbidden transition, though not one that parity forbids, and can shrink the spread between polarisations.", "If this gap lies between the filled and the empty d levels of Pt, excitations within that shell can absorb light far below it.", "The onsets rest on HSE06's gap, which is too narrow in such crystals, and leave out excitons, which lower a real edge and so take back much of that error, or reverse it. In our two tests, that gap lay 0.3 and 0.4 eV above the measured edge of absorption.", "Coordinates of k are in the reciprocal axes of the conventional cell.", "The remaining notes are on the crystal's structure and ground state.", "In a crystal of molecules, the gap in r²SCAN+rVV10 was typically 35 to 45% narrower than by G₀W₀ in our tests.", "With spin–orbit coupling a gap in r²SCAN+rVV10 is usually too narrow, so it needn't be nearer the real one than the gap without."], "caution": "Some of these results are doubtful; see the notes after them.", "values": {"refractive_index_at_long_wavelengths": 1.78, "electronic_permittivity": 3.16, "refractive_index_at_589_nm": 1.82, "refractive_index_at_589_nm_by_polarisation": {"at 43° from a": 1.7, "at 38° from b": 1.84, "at 24° from c": 1.9}, "birefringence_at_long_wavelengths": 0.177, "birefringence_at_589_nm": 0.202, "abbe_number": 28, "onset_of_direct_absorption_at_1_per_μm_eV": 4.31, "onset_above_band_gap_eV": 0.07, "onset_of_direct_absorption_at_10_per_μm_eV": 4.57, "direct_absorption_at_589_nm_per_μm": 0, "efficiency_of_an_ideal_solar_cell_0.5_μm_thick_by_direct_absorption_percent": 0.0}, "structure": {"cell": {"a": 7.869, "b": 7.752, "c": 9.385, "alpha": 100.65, "beta": 102.79, "gamma": 97.73}, "sites": [["Pt", "1a", 0, 0, 0], ["H", "2i", 0.0228, 0.3709, 0.4888], ["H", "2i", 0.1026, 0.2978, 0.736], ["H", "2i", 0.1565, 0.7054, 0.8516], ["H", "2i", 0.1417, 0.4585, -0.0045], ["H", "2i", 0.1776, 0.6447, 0.2604], ["H", "2i", 0.2814, 0.0612, 0.7743], ["H", "2i", 0.3028, 0.9767, 0.3148], ["H", "2i", 0.2956, 0.3149, 0.9708], ["H", "2i", 0.282, 0.568, 0.4181], ["H", "2i", 0.3789, 0.9009, 0.5621], ["H", "2i", 0.3702, 0.5483, 0.0415], ["H", "2i", 0.4117, 0.6801, 0.3193], ["H", "2i", 0.4207, 0.5459, 0.7489], ["H", "2i", 0.4819, 0.2244, 0.1921], ["H", "2i", 0.4944, 0.3438, 0.376], ["C", "2i", 0.1049, 0.2714, 0.5056], ["C", "2i", 0.1488, 0.2285, 0.6448], ["C", "2i", 0.1621, 0.1828, 0.3862], ["C", "2i", 0.2488, 0.0964, 0.6661], ["C", "2i", 0.2613, 0.049, 0.4076], ["C", "2i", 0.2737, 0.4333, 0.0426], ["C", "2i", 0.3038, 0.0063, 0.5469], ["C", "2i", 0.2958, 0.41, 0.2035], ["C", "2i", 0.2897, 0.5858, 0.3067], ["C", "2i", 0.4729, 0.3524, 0.2588], ["P", "2i", 0.1061, 0.2398, 0.2054], ["O", "2i", 0.0446, 0.6406, 0.7806], ["Cl", "2i", 0.2791, 0.9235, 0.0265]], "relaxed_in": "r²SCAN+rVV10", "starting_structure": "a measured one from the Crystallography Open Database"}, "ground_state": {"method": "r²SCAN+rVV10", "program": "dft", "energy_above_hull_meV_per_atom": 99, "magnetic_order": "none"}, "notes_on_the_results": {"notes": ["Every transition is moved up by 1.06 eV, which makes the least direct gap 4.29 eV, as in HSE06. The band gap in HSE06 is 4.24 eV, and without phonons nothing is absorbed between the two.", "The transition across r²SCAN+rVV10's least direct gap, at the zone-boundary point k = (0.5, 0, 0), is forbidden or nearly so: its Kane energy 2|p|²/m is under 0.01 eV. The first transition at that point whose mean Kane energy is 1 eV or more lies 0.56 eV higher.", "Some polarisation reaches 1 per μm at 4.29 eV, and at 4.78 eV all of them do, a spread of 0.49 eV. The first polarisation lies at 7° from a and the last at 30° from b, 74° apart. In between, the strongest absorption falls back to 2.0 per μm, at 4.48 eV.", "Up to 11 eV, the mean ε₂, smoothed by 0.1 eV, has peaks of 1.7 at 4.7 eV, 4.6 at 6.4 eV and 2.7 at 6.9 eV.", "Spin–orbit coupling, which is left out, narrows the least direct gap by 0.07 eV, and may move the onsets by as much.", "The remaining notes are on the crystal's structure and ground state.", "Its volume ends 7% smaller than in the measured structure from which it began. The calculation leaves out thermal and zero-point expansion."]}, "run_times": {"this_property": ["HSE06 single point with band energies (57 atoms, 12 k-points, bands at 8 k-points): 24 s on 16 vCPUs (AMD EPYC).", "r²SCAN+rVV10 single point with independent-particle optics (57 atoms, 36 k-points, 18-point k-mesh for the optics, 221 bands, k·p interpolation between the k-points): 22 s on 16 vCPUs (AMD EPYC).", "r²SCAN+rVV10 single point with independent-particle optics (57 atoms, 36 k-points, 1 k-point for the optics, 84 empty bands): 35 s on 16 vCPUs (Intel Xeon).", "Together these used 22 vCPU-minutes."]}}